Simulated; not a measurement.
{"formula": "Li2AcPO", "space_group": "Cmcm", "property": "orbital make-up of the electronic states", "method": {"name": "r²SCAN, with Löwdin's projections of the states", "program": "our DFT code", "known_error": "In our tests on 61 crystals, our DFT code and VASP agreed within 0.05 eV on a centre and 1 point on a share nine times in ten, but another choice of orbitals often changes a share by 10 to 60% of itself, and typically moves a centre by 0.1 eV, or by 0.3 for an early metal's d and 0.7 for a metal's p."}, "notes": ["Our DFT code projects the states on free atoms' orbitals, made orthogonal by Löwdin's method, and our own script averages over energy, so counts and shares are approximate.", "A shell's centre is the mean energy of the middle 80% of its filled states, over all its element's atoms, and its marks are the means around their 10% and 90% points. Its count includes its share of the bonds, so a formally empty shell has one too.", "What a shell has below the lowest energy that is counted, as in the 2s bands of N, O and F, is left out, so its count can be short.", "Energies are from the valence-band top, and states are counted down to −12 eV. A shell may have gaps between its marks, so its centre is a mean and needn't be a level. Weight in a distant band can pull a mark far out, and the centre too.", "The shares of the highest filled and the lowest empty state are means over any states that are degenerate with them. Those within 0.3 eV can differ, since a flatter band nearby can outweigh that state.", "The rest of the states lies in shells that aren't named, such as most elements' outer s, or in no orbital, as between the atoms. Most metals' empty p shells aren't projected on, so their neighbours' counts and shares take in part of that weight.", "The d shell of Ac is wide enough to take in part of the neighbours' states, so its weight in the filled states can be too high.", "The f shell of Ac is empty in the free atom, so its count is mixed in from other states, and its weight in the filled states depends much on the projection.", "r²SCAN puts the empty f levels of Ac too low, so their share of the lowest empty states can be too high.", "The values leave out spin–orbit coupling."], "structure": {"cell": {"a": 3.916, "b": 11.324, "c": 7.237}, "sites": [["Li", "8f", 0, 0.1661, 0.0625], ["Ac", "4c", 0, 0.4482, 0.25], ["P", "4c", 0, 0.7261, 0.25], ["O", "4a", 0, 0, 0]], "relaxed_in": "r²SCAN", "starting_structure": "a calculated one from the Alexandria database"}, "values": {"filled_shells": {"Ac 6d": {"electrons_per_atom": 1.6, "centre_eV": -3.43, "lower_mark_eV": -7.7, "upper_mark_eV": -1.3}, "Ac 5f": {"electrons_per_atom": 0.5, "centre_eV": -2.95, "lower_mark_eV": -7.2, "upper_mark_eV": -1.0}, "P 3p": {"electrons_per_atom": 4.3, "centre_eV": -1.72, "lower_mark_eV": -2.9, "upper_mark_eV": -0.7}, "O 2p": {"electrons_per_atom": 4.9, "centre_eV": -3.93, "lower_mark_eV": -4.5, "upper_mark_eV": -2.9}}, "shares_within_0.3_eV_of_the_valence_band_top_percent": {"P 3p": 84, "Ac 6d": 6, "Ac 5f": 5, "O 2p": 2, "the rest": 3}, "shares_within_0.3_eV_of_the_conduction_band_bottom_percent": {"Ac 6d": 84, "Ac 5f": 4, "P 3p": 3, "O 2p": 1, "the rest": 9}, "shares_of_the_highest_filled_state_percent": {"P 3p": 89, "Ac 5f": 8, "Ac 6d": 1, "the rest": 2}, "shares_of_the_lowest_empty_state_percent": {"Ac 6d": 89, "Ac 5f": 3, "the rest": 8}}, "ground_state": {"method": "r²SCAN", "program": "our DFT code", "energy_above_hull_meV_per_atom": 22, "magnetic_order": "none"}, "notes_on_the_results": {"notes": ["The remaining notes are on the crystal's structure and ground state.", "At its size, the gap in r²SCAN is typically 20 to 40% too narrow, by our tests, and can be under half the real one."]}, "run_times": {"this_property": ["Our DFT code, r²SCAN single point with density of states (10 atoms, 256 k-points, 1,800-point k-mesh for the density of states): 19 s on 16 vCPUs (Intel Xeon)."]}}